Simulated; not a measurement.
{"formula": "WMoSe3S", "space_group": "P3m1", "property": "refractive index and optical absorption", "method": {"name": "r²SCAN+rVV10 by independent particles, moved to HSE06's gap, without excitons, local fields, phonons or spin–orbit coupling", "program": "dft", "known_error": "In our tests on 54 crystals with direct gaps over 1.2 eV, it missed the refractive index measured below the gap by 3% on average, while Abbe numbers were about a quarter too high, and absorption near the edge was often only half the measured."}, "notes": ["Local fields would lower the index and the absorption most for light polarised perpendicular to its layers. In our tests on four layered semiconductors, that index less the one within the layers was 0.2 to 0.6 too high, so a large birefringence may be half the real one, and a small one many times too small or of the wrong sign. If p, d or f levels of W form a band edge, spin–orbit coupling mixes them, which can brighten a weak or forbidden transition, though not one that parity forbids, and can shrink the spread between polarisations."], "caution": "Some of these results are doubtful; see the notes after them.", "values": {"refractive_index_at_long_wavelengths": 3.52, "electronic_permittivity": 12.4, "refractive_index_at_589_nm": 4.41, "refractive_index_at_589_nm_by_polarisation": {"across c": 4.87, "along c": 3.32}, "birefringence_at_long_wavelengths": 0.733, "birefringence_at_589_nm": 1.553, "abbe_number": null, "onset_of_direct_absorption_at_1_per_μm_eV": 1.85, "onset_above_band_gap_eV": 0.87, "onset_of_direct_absorption_at_10_per_μm_eV": 2.07, "direct_absorption_at_589_nm_per_μm": 11, "efficiency_of_an_ideal_solar_cell_0.5_μm_thick_by_direct_absorption_percent": 12.0}, "structure": {"cell": {"a": 3.267, "c": 25.938}, "sites": [["W", "1a", 0, 0, 0], ["W", "1b", "1/3", "2/3", 0.2461], ["Mo", "1a", 0, 0, 0.5004], ["Mo", "1b", "1/3", "2/3", 0.7541], ["Se", "1a", 0, 0, 0.1815], ["Se", "1a", 0, 0, 0.3108], ["Se", "1a", 0, 0, 0.6897], ["Se", "1a", 0, 0, 0.8185], ["Se", "1b", "1/3", "2/3", 0.4359], ["Se", "1b", "1/3", "2/3", 0.5648], ["S", "1b", "1/3", "2/3", 0.059], ["S", "1b", "1/3", "2/3", 0.941]], "relaxed_in": "r²SCAN+rVV10", "starting_structure": "a calculated one from the Alexandria database"}, "ground_state": {"method": "r²SCAN+rVV10", "program": "dft", "energy_above_hull_meV_per_atom": 11, "magnetic_order": "none"}, "notes_on_the_results": {"notes": ["Every transition is moved up by 0.26 eV, which makes the least direct gap 1.10 eV, as in HSE06. The band gap in HSE06 is 0.98 eV, and without phonons nothing is absorbed between the two.", "The transition across r²SCAN+rVV10's least direct gap, at K, is forbidden or nearly so: its Kane energy 2|p|²/m is under 0.01 eV. The first transition at that point whose mean Kane energy is 1 eV or more lies 0.77 eV higher.", "Direct absorption that is under 1 per μm, but can still matter in a thick piece, begins at the least direct gap of 1.10 eV.", "Some polarisation reaches 1 per μm at 1.84 eV, and at 2.45 eV all of them do, a spread of 0.60 eV. By axis, it is first reached at 1.84 eV across c and 2.45 eV along c.", "Up to 8 eV, the mean ε₂, smoothed by 0.1 eV, has peaks of 16 at 3.4 eV and 14 at 5.1 eV.", "Light of 589 nm lies above the direct gap, so the index there is the real part of a complex one, which we haven't tested and which can change fast with the wavelength. The mean index rises by 0.1698 from 656 to 486 nm, for an Abbe number of 20.1, which doesn't count, since the crystal absorbs at or near those wavelengths.", "Sunlight (AM1.5G) offers 49.3 mA/cm² above the band gap of 0.98 eV, of which a film 500 nm thick on a mirror, with no reflection at its front, absorbs 19.5 by direct transitions. With only the radiative loss of a perfect absorber with that gap, a film's efficiency would be 12.0%.", "Spin–orbit coupling, which is left out, narrows the least direct gap by 0.31 eV, and may move the onsets by as much. A solar cell's efficiency could be far from this one.", "The onsets share the error of HSE06's gap. In our tests on 27 semiconductors to which it gave under 1 eV, HSE06 missed the measured gap by 0.2 eV on average.", "The remaining notes are on the crystal's structure and ground state.", "At its size, the gap in r²SCAN+rVV10 is typically 20 to 40% too narrow, by our tests, and can be under half the real one."]}, "run_times": {"this_property": ["HSE06 single point with band energies (12 atoms, 144 k-points, bands at 3 k-points): 1.8 min on 16 vCPUs (AMD EPYC).", "HSE06 single point (12 atoms, 144 k-points): 62 s on 16 vCPUs (AMD EPYC).", "r²SCAN+rVV10 single point with independent-particle optics (12 atoms, 144 k-points, 149 bands, k·p interpolation between the k-points): 75 s on 4 vCPUs (AMD EPYC).", "r²SCAN+rVV10 single point with independent-particle optics (12 atoms, 144 k-points, 1 k-point for the optics, 38 empty bands): 58 s on 4 vCPUs (AMD EPYC).", "Together these used 54 vCPU-minutes."]}}